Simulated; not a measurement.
{"material": "amorphous Ga₀.₉La₀.₁O₁.₅ on GaN", "family": "amorphous insulators on GaN and silicon carbide", "design": {"channel": "GaN", "host": "Ga", "guest": "La", "share": 0.1, "nitrogen": 0}, "what": "one cell of amorphous Ga₀.₉La₀.₁O₁.₅", "formula": "Ga43La5O72", "method": "Quenched from the melt with the learned potential PET-MAD, which also gave the vibrations, and relaxed with its cell in r²SCAN (our DFT code). The gap with vibrations is from one snapshot, so its difference from the gap at rest is noisy. A gap is at Γ. It passes over one filled level for every 20 anions, and up to as many empty ones that are spread over fewer than ten atoms. The optical permittivity is from r²SCAN in VASP.", "check_against_measurements": {"summary": "Barriers for holes were compared with 18 photoemission values from three groups, mostly of simple oxides on GaN. A change of insulator within one group's values was 0.63 eV off, against 1.03 eV for predicting no change, but among the metal oxides alone it was hardly better than predicting no change. Barriers for electrons failed the same check (1.6 eV off, no better than no change), and oxynitrides, the interface's own dipole and the other properties are unchecked.", "properties": {"barrier for holes": {"bar": "missed, with an error in a change of 0.63 eV, where 0.5 was allowed and predicting no change gives 1.03", "least_change_taken_as_resolved": "0.65 eV"}}, "failed": {"barrier for electrons": "an error in a change of 1.63 eV, against a bar of 0.50 and 1.60 for predicting no change"}}, "known_limit": "Against 12 measured cases on GaN and SiC, ten of this method's conduction edges were within about 0.8 eV, as often high as low. MgO's was about 3 eV too low, and that of an oxide of Al and Ti 1.5 eV too high. So a change in the barrier for electrons between insulators was no better than predicting none.", "caveats": ["By our own rule, a cell is partly crystallised if its cations' strongest Bragg peak is over half a perfect crystal's. Glassy ones have 0.15 to 0.4 of it, and some lie between.", "The hybrid's gaps of these glasses can miss those of real films by about 2 eV either way. Silica's is 9.9 eV against a measured 8.9 (Afanas'ev and Stesmans, 2000), and MgO's barriers on GaN are 2.3 eV for holes and 0.1 for electrons, against a measured 1.2 and 2.8 (Supardan and colleagues, 2019)."], "quench_ps": 15.0, "partly_crystallised": false, "density_g_cm3": 5.223, "optical_permittivity_zz": 3.565, "gap_ev": {"r2scan": 2.997, "hse06": 4.12, "dielectric_dependent_pbe0": 5.158, "dielectric_dependent_pbe0_with_vibrations": 4.918}, "cations": {"Ga": {"anions_around": 4.442, "median_bond_angstrom": 1.882}, "La": {"anions_around": 7.4, "median_bond_angstrom": 2.484}}, "largest_force_left_ev_angstrom": 0.019, "structure_from_learned_potential": {"lattice_angstrom": [[11.542, 0.0, 0.0], [0.0, 11.542, 0.0], [0.0, 0.0, 11.542]], "sites_fractional": [["O", 0.1915, 0.104, 0.1126], ["O", 0.6982, 0.4288, 0.0443], ["O", 0.4515, 0.3271, 0.5199], ["O", 0.3348, 0.4525, 0.6879], ["Ga", 0.1399, 0.5308, 0.255], ["O", 0.5976, 0.3724, 0.299], ["Ga", 0.1017, 0.831, 0.9566], ["O", 0.8361, 0.8886, 0.639], ["Ga", 0.5097, 0.2162, 0.9026], ["O", 0.4847, 0.8624, 0.5175], ["O", 0.6364, 0.9851, 0.6588], ["O", 0.0621, 0.7068, 0.0481], ["Ga", 0.1881, 0.1537, 0.2599], ["O", 0.8949, 0.3629, 0.1161], ["Ga", 0.7001, 0.1165, 0.3267], ["O", 0.2298, 0.3745, 0.9251], ["Ga", 0.6917, 0.7175, 0.9758], ["Ga", 0.5437, 0.9275, 0.8984], ["Ga", 0.3497, 0.3721, 0.8237], ["Ga", 0.7302, 0.5532, 0.6712], ["Ga", 0.1915, 0.0283, 0.7571], ["O", 0.8068, 0.1411, 0.6925], ["Ga", 0.3462, 0.3257, 0.3975], ["Ga", 0.3551, 0.2171, 0.6141], ["O", 0.0127, 0.9343, 0.0433], ["Ga", 0.7035, 0.7328, 0.238], ["Ga", 0.0897, 0.3743, 0.5205], ["O", 0.849, 0.3854, 0.3717], ["Ga", 0.1206, 0.1177, 0.5076], ["O", 0.0076, 0.5116, 0.8884], ["O", 0.7663, 0.0091, 0.4261], ["Ga", 0.6137, 0.4757, 0.1813], ["O", 0.4668, 0.5394, 0.1677], ["O", 0.4646, 0.7371, 0.3055], ["O", 0.7389, 0.5734, 0.2177], ["O", 0.0251, 0.0281, 0.7874], ["Ga", 0.9683, 0.1534, 0.6785], ["Ga", 0.3926, 0.5893, 0.3195], ["O", 0.4629, 0.587, 0.474], ["O", 0.6857, 0.2064, 0.4644], ["O", 0.1924, 0.0562, 0.3838], ["O", 0.1793, 0.4739, 0.1134], ["Ga", 0.6369, 0.4368, 0.8825], ["Ga", 0.5411, 0.731, 0.452], ["O", 0.7998, 0.1865, 0.2228], ["O", 0.8955, 0.6332, 0.4776], ["O", 0.0668, 0.2516, 0.2766], ["O", 0.8739, 0.6425, 0.7152], ["O", 0.3396, 0.2179, 0.2787], ["O", 0.6875, 0.7517, 0.3948], ["O", 0.2591, 0.8659, 0.9558], ["Ga", 0.9777, 0.808, 0.1467], ["Ga", 0.2659, 0.5882, 0.7256], ["O", 0.216, 0.1271, 0.6402], ["O", 0.6385, 0.284, 0.8291], ["O", 0.4026, 0.2313, 0.7678], ["O", 0.8368, 0.6476, 0.9964], ["O", 0.9734, 0.5675, 0.2206], ["O", 0.5685, 0.0551, 0.2599], ["La", 0.4057, 0.7505, 0.1031], ["Ga", 0.9964, 0.6261, 0.6044], ["Ga", 0.8553, 0.5228, 0.1095], ["La", 0.3516, 0.3596, 0.1093], ["O", 0.6166, 0.5987, 0.9037], ["Ga", 0.5251, 0.6574, 0.7813], ["O", 0.0304, 0.7924, 0.5772], ["Ga", 0.9437, 0.4094, 0.7752], ["O", 0.3072, 0.4525, 0.3138], ["O", 0.3831, 0.6997, 0.7102], ["O", 0.0121, 0.792, 0.8268], ["O", 0.6712, 0.4709, 0.5394], ["O", 0.4715, 0.3873, 0.9325], ["O", 0.4735, 0.7704, 0.9008], ["O", 0.2361, 0.6232, 0.8785], ["La", 0.3969, 0.9789, 0.3688], ["O", 0.4275, 0.95, 0.7793], ["Ga", 0.9193, 0.2892, 0.2616], ["Ga", 0.2009, 0.8101, 0.2993], ["Ga", 0.7355, 0.1587, 0.8365], ["Ga", 0.9206, 0.5286, 0.3673], ["O", 0.3001, 0.8939, 0.2058], ["O", 0.604, 0.0755, 0.8874], ["O", 0.4643, 0.9576, 0.0432], ["Ga", 0.6942, 0.363, 0.4245], ["Ga", 0.9834, 0.8965, 0.6955], ["O", 0.4036, 0.1653, 0.0243], ["Ga", 0.302, 0.0291, 0.0197], ["O", 0.6903, 0.8463, 0.8726], ["Ga", 0.3352, 0.817, 0.8164], ["O", 0.8362, 0.816, 0.2161], ["O", 0.7867, 0.4494, 0.7853], ["O", 0.1666, 0.6329, 0.6119], ["Ga", 0.7317, 0.0787, 0.5652], ["Ga", 0.5296, 0.0937, 0.1114], ["O", 0.243, 0.6566, 0.2657], ["Ga", 0.4807, 0.9721, 0.6317], ["O", 0.0125, 0.4615, 0.635], ["O", 0.0069, 0.0211, 0.5724], ["La", 0.0337, 0.1354, 0.9779], ["O", 0.6418, 0.7042, 0.67], ["O", 0.829, 0.1757, 0.9627], ["La", 0.8853, 0.8443, 0.4267], ["O", 0.6172, 0.7621, 0.1072], ["Ga", 0.9363, 0.6558, 0.868], ["O", 0.217, 0.8746, 0.7122], ["O", 0.0765, 0.4793, 0.3989], ["O", 0.56, 0.505, 0.7245], ["Ga", 0.7085, 0.8443, 0.7101], ["O", 0.4267, 0.0909, 0.5439], ["Ga", 0.1911, 0.7889, 0.5758], ["Ga", 0.7584, 0.2679, 0.076], ["O", 0.9932, 0.2618, 0.796], ["O", 0.6051, 0.2243, 0.07], ["O", 0.2595, 0.8331, 0.4462], ["Ga", 0.5003, 0.4679, 0.5798], ["O", 0.0101, 0.2361, 0.5381], ["O", 0.2194, 0.0877, 0.8955], ["O", 0.0476, 0.8276, 0.2907], ["O", 0.2301, 0.2927, 0.5046], ["Ga", 0.1527, 0.5142, 0.9616]]}, "structure_after_r2scan": {"lattice_angstrom": [[11.79, 0.067, -0.097], [0.067, 11.552, 0.235], [-0.097, 0.235, 11.314]], "sites_fractional": [["O", 0.1577, 0.1346, 0.1291], ["O", 0.6793, 0.4172, 0.0334], ["O", 0.4552, 0.337, 0.5269], ["O", 0.2562, 0.4221, 0.6817], ["Ga", 0.1501, 0.5276, 0.267], ["O", 0.6049, 0.368, 0.2953], ["Ga", 0.117, 0.8506, 0.9489], ["O", 0.839, 0.9017, 0.6303], ["Ga", 0.5134, 0.2255, 0.8921], ["O", 0.4801, 0.8673, 0.5097], ["O", 0.6417, 0.9736, 0.6476], ["O", 0.0468, 0.7179, 0.0306], ["Ga", 0.1734, 0.179, 0.2786], ["O", 0.89, 0.3696, 0.1149], ["Ga", 0.6905, 0.1218, 0.3291], ["O", 0.1917, 0.3141, 0.9379], ["Ga", 0.6982, 0.7099, 0.9648], ["Ga", 0.5544, 0.9294, 0.8852], ["Ga", 0.3084, 0.3549, 0.8339], ["Ga", 0.7686, 0.5769, 0.6327], ["Ga", 0.1966, 0.0277, 0.7677], ["O", 0.8101, 0.1399, 0.6939], ["Ga", 0.3531, 0.3321, 0.4028], ["Ga", 0.3566, 0.2173, 0.6168], ["O", 0.0184, 0.9422, 0.0404], ["Ga", 0.7095, 0.723, 0.2303], ["Ga", 0.1301, 0.3941, 0.568], ["O", 0.8529, 0.3859, 0.3822], ["Ga", 0.1226, 0.1391, 0.5179], ["O", 0.0074, 0.5156, 0.8999], ["O", 0.772, 0.0082, 0.4161], ["Ga", 0.6161, 0.4766, 0.1729], ["O", 0.4699, 0.5406, 0.1669], ["O", 0.4557, 0.7504, 0.2936], ["O", 0.7431, 0.5639, 0.2169], ["O", 0.033, 0.0464, 0.7848], ["Ga", 0.9659, 0.1715, 0.6841], ["Ga", 0.3966, 0.5967, 0.3105], ["O", 0.4742, 0.5936, 0.4631], ["O", 0.6927, 0.2031, 0.4699], ["O", 0.1887, 0.0658, 0.396], ["O", 0.1735, 0.4534, 0.1272], ["Ga", 0.6546, 0.445, 0.8555], ["Ga", 0.5399, 0.743, 0.4374], ["O", 0.7879, 0.1966, 0.2234], ["O", 0.8827, 0.6194, 0.5052], ["O", 0.0492, 0.26, 0.314], ["O", 0.8856, 0.6657, 0.7322], ["O", 0.3304, 0.2237, 0.2889], ["O", 0.6865, 0.7524, 0.3856], ["O", 0.2634, 0.7895, 0.937], ["Ga", 0.9736, 0.8165, 0.1348], ["Ga", 0.2671, 0.5742, 0.7287], ["O", 0.2211, 0.1322, 0.6541], ["O", 0.6393, 0.2945, 0.818], ["O", 0.3908, 0.2274, 0.7748], ["O", 0.8392, 0.6418, 0.9995], ["O", 0.9816, 0.5627, 0.2427], ["O", 0.5609, 0.0588, 0.2694], ["La", 0.4177, 0.7522, 0.0832], ["Ga", 0.004, 0.6452, 0.6248], ["Ga", 0.8707, 0.5295, 0.1248], ["La", 0.3538, 0.3502, 0.1151], ["O", 0.6266, 0.5963, 0.8875], ["Ga", 0.5283, 0.6513, 0.7653], ["O", 0.0301, 0.8058, 0.5641], ["Ga", 0.9401, 0.4264, 0.7815], ["O", 0.3098, 0.4624, 0.3203], ["O", 0.3776, 0.6859, 0.7069], ["O", 0.0241, 0.8131, 0.8181], ["O", 0.6799, 0.4736, 0.5342], ["O", 0.4376, 0.3618, 0.9365], ["O", 0.4903, 0.769, 0.8778], ["O", 0.2648, 0.5286, 0.8859], ["La", 0.3829, 0.9929, 0.3671], ["O", 0.4289, 0.9528, 0.7703], ["Ga", 0.9093, 0.2939, 0.2636], ["Ga", 0.1985, 0.8098, 0.2828], ["Ga", 0.732, 0.1634, 0.8312], ["Ga", 0.9409, 0.5153, 0.3983], ["O", 0.2858, 0.9103, 0.1809], ["O", 0.598, 0.0829, 0.8577], ["O", 0.5054, 0.9386, 0.0391], ["Ga", 0.7013, 0.36, 0.4245], ["Ga", 0.9874, 0.916, 0.6846], ["O", 0.3851, 0.1383, 0.0665], ["Ga", 0.2683, 0.0378, 0.073], ["O", 0.7016, 0.8457, 0.8662], ["Ga", 0.3445, 0.8152, 0.8006], ["O", 0.8359, 0.8111, 0.2058], ["O", 0.7876, 0.4636, 0.7584], ["O", 0.165, 0.652, 0.6319], ["Ga", 0.7516, 0.0623, 0.5665], ["Ga", 0.5269, 0.0762, 0.1102], ["O", 0.2442, 0.6606, 0.2486], ["Ga", 0.4892, 0.9765, 0.6235], ["O", 0.0173, 0.4811, 0.6505], ["O", 0.9993, 0.0443, 0.5664], ["La", 0.0202, 0.1469, 0.9757], ["O", 0.6536, 0.6987, 0.6552], ["O", 0.8172, 0.1754, 0.9672], ["La", 0.8829, 0.8451, 0.4123], ["O", 0.6218, 0.7376, 0.0978], ["Ga", 0.9574, 0.6754, 0.8909], ["O", 0.2249, 0.8855, 0.699], ["O", 0.0969, 0.4921, 0.427], ["O", 0.5258, 0.4956, 0.7251], ["Ga", 0.7205, 0.8359, 0.7043], ["O", 0.4264, 0.0982, 0.5383], ["Ga", 0.1894, 0.8006, 0.5683], ["Ga", 0.7412, 0.2678, 0.0726], ["O", 0.9703, 0.2747, 0.8085], ["O", 0.5936, 0.2069, 0.0529], ["O", 0.2572, 0.832, 0.4314], ["Ga", 0.5241, 0.4724, 0.5673], ["O", 0.0342, 0.2645, 0.5693], ["O", 0.2046, 0.0106, 0.9273], ["O", 0.0469, 0.8268, 0.2809], ["O", 0.2392, 0.2857, 0.5023], ["Ga", 0.1425, 0.4659, 0.9685]]}, "run_times": ["r²SCAN and HSE06 on the channel's crystal in our DFT code (4 atoms): 11 s on 16 vCPUs (Intel Xeon).", "melt, quench and vibrations of the glass with PET-MAD, 6 runs (120 atoms): 1,755 to 3,401 s each on 4 vCPUs (AMD EPYC, Intel Xeon).", "r²SCAN relaxation of the glass in our DFT code, 6 runs (120 atoms): 153 to 1,069 s each on 16 vCPUs (AMD EPYC, Intel Xeon).", "levels of the glass in our DFT code, once with HSE06 and twice with dielectric-dependent PBE0, 6 runs (120 atoms): 466 to 1,657 s each on 16 vCPUs (AMD EPYC, Intel Xeon).", "melt and quench of the insulator on the channel with PET-MAD, 10 runs (302 atoms): 784 to 2,167 s each on 16 vCPUs (AMD EPYC, Intel Xeon).", "r²SCAN relaxation of the stack in our DFT code, 10 runs (392 atoms): 313 to 996 s each on 16 vCPUs (AMD EPYC, Intel Xeon)."]}